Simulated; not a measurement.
{"formula": "NiPdGe", "space_group": "P4/nmm", "property": "plasma frequency and Fermi velocity", "method": {"name": "r²SCAN", "program": "The DFT code and BoltzTraP2 26.3.1", "known_error": "In our tests on 28 metals, its plasma frequencies missed the measured ones by 13% in the median and were mostly too high, most of all in the magnets Fe and FeSn, at 1.7 and 2.6 times the measured."}, "notes": ["BoltzTraP2 interpolated the bands from 250 irreducible k-points. The sums over the Fermi surface are at 300 K, without spin–orbit coupling. The plasma frequency is Drude's, unscreened. All electrons are taken to have one mean free path λ, which isn't calculated. Correlations that make electrons heavier are left out."], "caution": "The crystal's structure or ground state is in some doubt; see the notes after the results.", "structure": {"origin_choice": 2, "cell": {"a": 3.609, "c": 6.215}, "sites": [["Ni", "2a", 0.75, 0.25, 0], ["Pd", "2c", 0.25, 0.25, 0.3603], ["Ge", "2c", 0.25, 0.25, 0.756]], "relaxed_in": "r²SCAN", "starting_structure": "a calculated one from the Materials Project"}, "values": {"plasma_frequency_eV": 3.43, "rms_fermi_velocity_1e5_m_per_s": 6.24, "resistivity_times_mean_free_path_1e-16_ohm_m2": 27.2, "lowest_plasma_frequency_eV": 3.31, "highest_plasma_frequency_eV": 3.49, "resistivity_times_mean_free_path_along_best_axis_1e-16_ohm_m2": 25.8, "resistivity_times_mean_free_path_along_worst_axis_1e-16_ohm_m2": 30.8}, "ground_state": {"method": "r²SCAN", "program": "dft", "energy_above_hull_meV_per_atom": 0, "magnetic_order": "none"}, "notes_on_the_results": {"notes": ["The plasma frequency is 3.49 eV in the ab plane and 3.31 along c, with a root mean square of 3.43.", "The resistivity times λ is 25.8 × 10⁻¹⁶ Ω m² in the ab plane and 30.8 along c, with a harmonic mean of 27.2.", "The remaining notes are on the crystal's structure and ground state.", "Learned potentials relaxed some other structures of this formula and put them higher, and DFT didn't calculate them, so one may still be lower."]}, "run_times": {"this_property": ["r²SCAN single point with band energies, 3 runs (6 atoms, 512 k-points): from 8 s (bands at 105 k-points) to 25 s (bands at 320 k-points) on 4 vCPUs, summing to 55 s.", "BoltzTraP2, band interpolation and Boltzmann transport, 2 runs (6 atoms, 4 bands): 7 s (105 irreducible k-points) and 7 s (250 irreducible k-points) on 4 vCPUs (Intel Xeon).", "Together these used 4.6 vCPU-minutes."]}}